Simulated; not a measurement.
{"formula": "ZrTi2Ni9", "space_group": "R-3m", "property": "Seebeck coefficient against doping and temperature", "of": {"carriers": "electrons"}, "method": {"name": "Boltzmann equation at a constant relaxation time, on r²SCAN's bands with spin–orbit coupling", "program": "The DFT code and BoltzTraP2 26.3.1", "known_error": "In our tests on six undoped semimetals at 300 K, it had the wrong sign in four, and missed the measured coefficients by 9 to 177 μV/K. In later tests with the DFT code on ScAs and WSi₂, whose bands overlap by over 1 eV, it had the right signs, and missed their small coefficients by up to 7 μV/K. Our only test on a doped crystal whose bands overlap by over 0.1 eV in r²SCAN was Cu₃SbSe₄, which is really a semiconductor, and there it missed measured coefficients by up to 340 μV/K."}, "notes": ["BoltzTraP2 interpolated the bands from 778 k-points that symmetry leaves distinct, and misses further points near the edges by about 2 meV.", "Each mass is that of one parabolic band with as many electrons and the same conductivity or Seebeck coefficient. Those are of the electrons alone, and count the undoped crystal's own among them.", "The values without an axis are for grains of all orientations side by side.", "While one sign of carrier conducts, the coefficient depends on how the relaxation time changes with energy, and not on its length. The second set of values has scattering in proportion to the density of states, which in doped crystals missed measurements by more, nearly always falling short, and sometimes had the wrong sign. Among undoped semimetals it had the measured sign in CoSi, NbP, NbAs, TaAs and ScAs, but on r²SCAN's bands not in Fe₂VAl.", "Doping only moves the Fermi level in the static crystal's bands, which is crude at 10²¹ per cm³. Phonon drag and polarons are left out, and whether the crystal can be so doped or so heated isn't calculated."], "caution": "Some of these results are doubtful; see the notes after them.", "values": {"net_doping_per_cm3": [1e+18, 1e+19, 1e+20, 1e+21], "seebeck_coefficient_microvolt_per_K": {"300 K": [-15, -15, -15, -14], "600 K": [-5, -5, -6, -12], "900 K": [8, 8, 7, 0]}, "seebeck_coefficient_with_scattering_by_density_of_states_microvolt_per_K": {"300 K": [71, 71, 70, 60], "600 K": [88, 88, 90, 92], "900 K": [76, 76, 78, 88]}, "seebeck_coefficient_by_axis_microvolt_per_K": {"a": {"300 K": [-5, -5, -6, -8], "600 K": [3, 2, 1, -5], "900 K": [13, 13, 12, 4]}, "c": {"300 K": [-28, -28, -28, -22], "600 K": [-16, -17, -18, -21], "900 K": [0, 0, -1, -7]}}, "conductivity_over_relaxation_time_1e18_per_ohm_m_s": {"300 K": [80, 80, 81, 88], "600 K": [82, 82, 82, 86], "900 K": [87, 87, 87, 87]}, "conductivity_over_relaxation_time_by_axis_1e18_per_ohm_m_s": {"a": {"300 K": [71, 71, 71, 74], "600 K": [74, 74, 74, 75], "900 K": [79, 79, 78, 78]}, "c": {"300 K": [100, 100, 100, 120], "600 K": [99, 99, 99, 110], "900 K": [100, 100, 100, 110]}}, "undoped_seebeck_coefficient_microvolt_per_K": {"300 K": -15, "600 K": -5, "900 K": 8}, "undoped_seebeck_coefficient_with_scattering_by_density_of_states_microvolt_per_K": {"300 K": 71, "600 K": 88, "900 K": 76}, "undoped_seebeck_coefficient_by_axis_microvolt_per_K": {"a": {"300 K": -5, "600 K": 3, "900 K": 13}, "c": {"300 K": -28, "600 K": -16, "900 K": 0}}, "undoped_conductivity_over_relaxation_time_1e18_per_ohm_m_s": {"300 K": 80, "600 K": 82, "900 K": 87}, "undoped_conductivity_over_relaxation_time_by_axis_1e18_per_ohm_m_s": {"a": {"300 K": 71, "600 K": 74, "900 K": 79}, "c": {"300 K": 100, "600 K": 99, "900 K": 100}}, "undoped_carriers_of_each_sign_per_cm3": {"300 K": 8.9e+20, "600 K": 1e+21, "900 K": 1.2e+21}, "fermi_level_above_the_conduction_band_bottom_eV": {"300 K": [0.08, 0.08, 0.09, 0.12], "600 K": [0.05, 0.06, 0.06, 0.1], "900 K": [0.03, 0.03, 0.04, 0.08]}, "conductivity_mass_in_electron_masses": {"300 K": [0.94, 0.94, 0.97, 1.3], "600 K": [1.3, 1.3, 1.4, 1.6], "900 K": [1.7, 1.7, 1.8, 1.9]}, "seebeck_mass_in_electron_masses": {"300 K": [2.6, 2.6, 2.6, 2.6], "600 K": [2.7, 2.7, 2.7, 2.6], "900 K": [2.5, 2.5, 2.5, 2.4]}, "highest_power_factor_over_relaxation_time_1e10_W_per_m_K2_s": {"300 K": 1.9, "600 K": 1.3, "900 K": 0.00041}, "doping_at_that_power_factor_per_cm3": {"300 K": 4e+20, "600 K": 1e+21, "900 K": 1e+21}, "seebeck_coefficient_at_that_power_factor_microvolt_per_K": {"300 K": -15, "600 K": -12, "900 K": 0}, "overlap_of_these_bands_eV": 0.59}, "structure": {"cell": {"a": 5.125, "c": 18.794}, "sites": [["Zr", "3a", 0, 0, 0], ["Ti", "6c", 0, 0, 0.2188], ["Ni", "9e", 0.5, 0, 0], ["Ni", "18h", 0.1587, 0.8413, 0.5545]], "relaxed_in": "r²SCAN", "starting_structure": "a calculated one from the Materials Project"}, "ground_state": {"method": "r²SCAN", "program": "dft", "energy_above_hull_meV_per_atom": 21, "magnetic_order": "none"}, "notes_on_the_results": {"notes": ["The undoped crystal's own electrons and holes change the coefficient by 10 μV/K or more up to 10²¹ per cm³ at 300 K, up to 10²¹ at 600 K and up to 10²¹ at 900 K, and the second set's often at heavier doping and lower temperature too. Those values, of which some even have their sign reversed, hang on the overlap, and on giving electrons and holes the same relaxation time. HSE06 gives these bands no gap.", "The bands have an overlap of 0.59 eV, against an overlap of 0.62 eV without spin–orbit coupling. A narrow gap or an overlap can change much with the method, and these results with it.", "Within 0.3 eV of their bottom, the conduction bands have minima at a point near k = (0.14, 0.14, 0) (6 valleys). Here k is in the reciprocal axes of the conventional cell. Valleys with a barrier of under 15 meV between them count as one.", "If the real crystal has a gap, even HSE06 may leave it too narrow or closed, since the structure was relaxed without one, which can move the bonds that set it.", "The undoped values hang on the overlap, and the coefficient above all on the assumption that electrons and holes have the same relaxation time. At 300 and 600 K the two sets disagree even in its sign, so the bands alone don't settle it.", "The highest power factor is sought among the dopings of 10¹⁷ to 10²¹ per cm³ that give the coefficient the carriers' own sign, and leave the Fermi level within 0.5 eV of the overlap. At 600 and 900 K it is still rising at one of those limits. At 300, 600 and 900 K its coefficient is under 100 μV/K in size, so the carriers' own conduction of heat would leave a poor thermoelectric."]}, "run_times": {"this_property": ["r²SCAN+SOC single point with band energies, 7 runs (12 atoms, 432 k-points): from 30 s (bands at 40 k-points) to 63 s (bands at 129 k-points) on 16 vCPUs (AMD EPYC), summing to 5.8 min.", "BoltzTraP2, band interpolation and Boltzmann transport (12 atoms, 23 bands, 778 irreducible k-points): 34 s on 4 vCPUs (AMD EPYC).", "BoltzTraP2, band interpolation and search for valleys (12 atoms, 23 bands, 778 irreducible k-points): 21 s on 4 vCPUs (AMD EPYC).", "Together these used 96 vCPU-minutes."]}}